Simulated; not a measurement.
{"property": "binding energies and charge levels of a defect pair", "host": "quartz-type GeO₂", "formula": "GeO2", "space_group": "P3_121", "defect": "Y on a site of Ge next to an interstitial H", "symbol": "Y_Ge–H_i", "method": "The defects' values and the gaps are calculated by DFT, and not measured. The main ones are the hybrid HSE06's, with PBE0's and r²SCAN's beside them where those were obtained. The program is the DFT code, a plane-wave PAW code, at 420 eV, with one mean-value k-point in each supercell. In every functional the cell is held at r²SCAN's lattice, and the host's sites and the distances between them are r²SCAN's. At each charge r²SCAN relaxed many starts in the small cell (sites, bonds made or broken, spins and random moves), and the best of those in the main cell. HSE06 then relaxed the best few at the charges that might be stable, with further starts where a carrier might settle on one atom. PBE0, whose gap is wider, relaxed HSE06's lowest states again. Charged cells have Kumagai and Oba's correction (Phys. Rev. B 89, 195205), by our own code, with the static permittivity. Band edges are the perfect crystal's in the same functional, a hybrid's from a coarse mesh plus r²SCAN's change to a fine one, and they aren't shifted to the measured gap. As a check of the size, r²SCAN's lowest structures were relaxed again in the large cell. There is no spin–orbit coupling, dispersion term or vibrational energy. Each run's spin is collinear and fixed. Open shells with no net spin were tried only on dangling bonds in a covalent crystal, or where some moments had turned over by themselves. Holes on separate anions were mostly tried only with parallel spins, so their net spin is undecided.", "known_error": "Against 60 measured levels of pairs, most of them in Si and none a deep one in an oxide, this method's HSE06 missed by 0.09 eV on average and by at most 0.42, so close levels or spins may be in the wrong order, and 14 of the 60 came out metastable or at or beyond a band's edge. Against 18 measured binding energies HSE06 missed by 0.21 eV on average and by at most 0.74, nearly always binding too strongly. Other functionals' values weren't checked against measurements. Levels in wide-gap oxides and nitrides are probably less sure, since they move with the share of exact exchange. The large cell moved about 95% of r²SCAN's levels and bindings by 0.09 eV or less, though it tends to move a layered host's further. Searching 61 defects again, with three times the random moves, found a lower state in HSE06 for 5 of them, by 0.2 to 0.5 eV, and at 7 of 183 stable charges.", "definitions": "The two parts are nearest neighbours of their kinds of site, and an interstitial lies beside its partner or on an atom beside it. A binding energy is the separate parts' energy less the pair's, so it's positive where they attract. At a fixed charge the parts share it in the cheapest way that their counted states allow, which may leave a hole (h⁺) or an electron (e⁻) to the crystal. At a given Fermi level each has its own stable charge, and electrons come and go at that level. A neutral defect is the lowest of its neutral state and its charged ones with their carriers given to the crystal, at the band's edge or self-trapped. Each charge has the lowest sites, shape and spin that were found for it, so a level may join states on unlike sites. Levels are thermodynamic. Stable charges, structures and unlabelled values are HSE06's. A level at or just beyond an edge is of a localised state, and may lie inside the real gap, above all where HSE06's is too narrow. Another functional's values are for the same charges, from its own valence band, and may lie outside its own gap. They're left out where no such state was obtained in it, or its lowest isn't counted. A state isn't counted if a carrier has over 30% of its weight spread on the far half of the atoms, so shallow, hydrogen-like levels are missing, and such a donor or acceptor shows as charged across the gap. Nor is one in which the host breaks down at an extreme charge, by joining its anions with more holes than the parts bring or by further atoms leaving their sites, though most that have a milder charge's shape do count, as do most pairs with v_O at +2. Such states weren't searched in full. A state's energy is its cell's less the perfect cell's, with its electrons exchanged at the valence band's top and no reservoir for its atoms. Its nearest atoms are in Å from its middle. An atom's moment is the spin in its share of the cell, which can be a neighbour's dangling bond's. A small v is a vacancy.", "notes_with_values_in_HSE06_unless_they_name_another_method": ["Some of these results are doubtful; see the notes after them."], "band_gap_eV": {"HSE06": 5.47, "PBE0": 6.21, "r2SCAN": 4.22}, "binding_energies": {"at_fixed_charge": [{"reaction": "Y_Ge(+1) + H_i(+1) → Y_Ge–H_i(+2)", "doubt": "Undecided, since in HSE06 it would move by -0.4 eV with the rearranged states that aren't counted.", "binding_eV": {"HSE06": 0.68, "PBE0": 0.69}}, {"reaction": "Y_Ge(0) + H_i(+1) → Y_Ge–H_i(+1)", "binding_eV": {"HSE06": 1.06, "PBE0": 1.06, "r2SCAN": 0.98, "r2SCAN_in_the_large_cell": 1.0}}, {"reaction": "Y_Ge(-1) + H_i(+1) → Y_Ge–H_i(0)", "binding_eV": {"HSE06": 1.55, "PBE0": 1.55, "r2SCAN": 1.51, "r2SCAN_in_the_large_cell": 1.51}}], "by_fermi_level_in_HSE06": [{"fermi_level": "the host's own trapped hole's", "reaction": "Y_Ge(+2) + H_i(+1) + e⁻ → Y_Ge–H_i(+2)", "doubt": "Undecided, since in HSE06 it would move by -2.0 eV with the rearranged states that aren't counted.", "binding_eV": {"HSE06": 0.18}}, {"fermi_level": "mid-gap", "reaction": "Y_Ge(-1) + H_i(+1) → Y_Ge–H_i(0)", "binding_eV": {"HSE06": 1.55}}, {"fermi_level": "the conduction band's bottom", "reaction": "Y_Ge(-1) + H_i(-1) → Y_Ge–H_i(0) + 2 e⁻", "binding_eV": {"HSE06": 0.19}}], "between_neutral_defects_in_HSE06": {"binding_eV": {"HSE06": 4.95}, "with_their_carriers_in_the_crystal": []}}, "stable_charges_in_HSE06": [2, 1, 0], "charge_transition_levels": [{"transition": "(+2/+1)", "above_valence_band_eV": {"HSE06": 0.74, "PBE0": 1.14}, "below_conduction_band_in_HSE06_eV": 4.72}, {"transition": "(+1/0)", "above_valence_band_eV": {"HSE06": 1.26, "PBE0": 1.66, "r2SCAN": 0.44, "r2SCAN_in_the_large_cell": 0.46}, "below_conduction_band_in_HSE06_eV": 4.21}], "levels_at_or_just_beyond_an_edge_in_HSE06": [{"transition": "(0/-2)", "above_valence_band_eV": {"HSE06": 5.46, "PBE0": 5.85, "r2SCAN": 4.47, "r2SCAN_in_the_large_cell": 4.51}, "below_conduction_band_in_HSE06_eV": 0.01, "below_conduction_band_in_PBE0_eV": 0.36}], "parts_alone": {"Y_Ge": {"stable_charges_in_HSE06": [2, 1, 0, -1], "charge_transition_levels": [{"transition": "(+2/+1)", "above_valence_band_eV": {"HSE06": 0.53, "PBE0": 0.93}, "below_conduction_band_in_HSE06_eV": 4.94}, {"transition": "(+1/0)", "above_valence_band_eV": {"HSE06": 1.12, "PBE0": 1.52}, "below_conduction_band_in_HSE06_eV": 4.35}, {"transition": "(0/-1)", "above_valence_band_eV": {"HSE06": 1.75, "PBE0": 2.15, "r2SCAN": 0.97, "r2SCAN_in_the_large_cell": 0.98}, "below_conduction_band_in_HSE06_eV": 3.72}]}, "H_i": {"stable_charges_in_HSE06": [1, -1], "charge_transition_levels": [{"transition": "(+1/-1)", "above_valence_band_eV": {"HSE06": 4.79, "PBE0": 5.19, "r2SCAN": 3.84, "r2SCAN_in_the_large_cell": 3.84}, "below_conduction_band_in_HSE06_eV": 0.68}], "levels_of_metastable_charges_between": [{"transition": "(+1/0)", "above_valence_band_eV": {"HSE06": 5.16, "PBE0": 5.56, "r2SCAN": 4.15, "r2SCAN_in_the_large_cell": 4.14}, "below_conduction_band_in_HSE06_eV": 0.31}, {"transition": "(0/-1)", "above_valence_band_eV": {"HSE06": 4.42, "PBE0": 4.82, "r2SCAN": 3.52, "r2SCAN_in_the_large_cell": 3.53}, "below_conduction_band_in_HSE06_eV": 1.04}]}}, "states": [{"method": "HSE06", "charge": 2, "stable_for_fermi_levels_eV": [0.0, 0.74], "net_spin_μB": 2, "structure": "One Y lies between the sites, with 7 O at 2.00 to 2.75 Å. One H lies between the sites, with 1 O at 0.99 Å. A 4-fold site of Ge is empty, 1.78 Å from the Y and 2.29 Å from the H. Those two atoms are 2.98 Å apart. Its largest moments, in μB, are 0.96 on O, 0.89 on O and 0.10 on O.", "energy_eV": {"HSE06": 422.738}, "of_which_Kumagai_Oba_correction_eV": 1.203, "nearest_atoms": ["Y -0.14 1.34 -0.52", "H 1.03 -1.30 0.21", "O 1.15 -0.45 -0.28", "O -1.70 -0.33 -1.07", "O 0.97 -2.84 0.88", "O -1.62 1.57 0.82", "O -1.02 -1.17 1.77", "Ge 2.07 -0.74 -1.79", "O -1.48 2.47 -2.13", "O 0.56 3.57 -1.05", "O 1.38 2.78 1.27"], "next_state_found": {"method": "HSE06", "higher_by_eV": {"HSE06": 0.39}, "net_spin_μB": 2, "structure": "One Y lies between the sites, with 7 O at 1.98 to 2.79 Å and 1 H at 2.72 Å. One H lies between the sites, with 1 O at 0.98 Å. A 4-fold site of Ge is empty, 1.80 Å from the Y and 1.21 Å from the H. Those two atoms are 2.72 Å apart. Its largest moments, in μB, are 0.96 on O and 0.90 on O."}}, {"method": "HSE06", "charge": 1, "stable_for_fermi_levels_eV": [0.74, 1.26], "net_spin_μB": 1, "structure": "One Y lies between the sites, with 7 O at 2.01 to 3.01 Å. One H lies between the sites, with 1 O at 0.99 Å. A 4-fold site of Ge is empty, 1.39 Å from the Y and 2.40 Å from the H. Those two atoms are 2.90 Å apart. Its largest moments, in μB, are 0.95 on O.", "energy_eV": {"HSE06": 423.482}, "of_which_Kumagai_Oba_correction_eV": 0.353, "nearest_atoms": ["Y -0.38 1.12 -0.51", "H 1.20 -1.21 0.20", "O 1.31 -0.34 -0.25", "O 1.04 -2.71 0.88", "O -0.87 -0.91 1.65", "O -1.61 -0.39 -1.20", "O -1.45 1.96 0.97", "Ge 2.14 -0.62 -1.81", "O -1.48 2.51 -2.10"], "next_state_found": {"method": "HSE06", "higher_by_eV": {"HSE06": 0.23}, "net_spin_μB": 1, "structure": "One Y lies 0.78 Å from a 4-fold site of Ge, with 5 O at 2.01 to 2.52 Å and 1 H at 2.73 Å. One H lies between the sites, with 1 O at 0.98 Å. Those two atoms are 2.73 Å apart. Its largest moments, in μB, are 0.93 on O."}}, {"method": "HSE06", "charge": 0, "stable_for_fermi_levels_eV": [1.26, 5.46], "net_spin_μB": 0, "structure": "One H lies between the sites, with 1 O at 0.98 Å. One Y lies 0.32 Å from a 4-fold site of Ge, with 4 O at 2.06 to 2.29 Å. Those two atoms are 2.81 Å apart.", "energy_eV": {"HSE06": 424.741}, "of_which_Kumagai_Oba_correction_eV": 0, "nearest_atoms": ["H -0.61 -1.09 -0.64", "Y 0.61 1.09 0.64", "O -0.61 -0.14 -0.86", "O -0.53 -3.03 -0.12", "O -0.29 2.86 1.18", "O 2.50 1.25 -0.17", "O 0.24 -0.31 2.12", "Ge -2.23 0.34 -1.44"], "next_state_found": {"method": "HSE06", "higher_by_eV": {"HSE06": 0.07}, "net_spin_μB": 0, "structure": "One Y lies on a 4-fold site of Ge, with 4 O at 2.06 to 2.25 Å. One H lies between the sites, with 1 O at 0.98 Å. Those two atoms are 2.79 Å apart."}}, {"method": "HSE06", "charge": -1, "stable_for_fermi_levels_eV": null, "net_spin_μB": 1, "structure": "One Y lies on a 4-fold site of Ge, with 4 O at 2.07 to 2.23 Å. One H lies between the sites, with 1 O at 0.97 Å. Those two atoms are 2.78 Å apart. Its largest moments, in μB, are 0.43 on Ge and 0.16 on O.", "energy_eV": {"HSE06": 430.998}, "of_which_Kumagai_Oba_correction_eV": 0.143}, {"method": "HSE06", "charge": -2, "stable_for_fermi_levels_eV": null, "net_spin_μB": 0, "structure": "One O lies between the sites, with 1 H at 0.96 Å, 1 Ge at 1.92 Å, 1 Y at 2.27 Å and 1 O at 2.46 Å. One Y lies 0.46 Å from a 4-fold site of Ge, with 5 O at 2.10 to 2.99 Å. One H lies between the sites, with 1 O at 0.96 Å. A 2-fold site of O is empty, 1.49 Å from the O, 1.37 Å from the Y and 1.93 Å from the H.", "energy_eV": {"HSE06": 435.659}, "of_which_Kumagai_Oba_correction_eV": 0.778}], "search": {"charges_tried": [-4, -3, -2, -1, 0, 1, 2, 3, 4], "r2SCAN_relaxations_in_the_small_cell": 603, "r2SCAN_relaxations_in_the_main_cell": 73, "HSE06_relaxations": 40}, "host_crystal": {"lattice": "relaxed in r²SCAN", "primitive_cell_Å": ["4.9865 0.0000 0.0000", "-2.4932 4.3184 0.0000", "0.0000 0.0000 5.6772"], "atoms_Å": ["Ge 2.2495 0.0000 1.8924", "Ge -1.1247 1.9481 3.7848", "Ge 1.3685 2.3703 0.0000", "O -1.2737 3.0090 2.4028", "O 0.5242 1.7109 4.2952", "O 0.7495 3.9169 0.5104", "O 3.2427 0.4015 3.2744", "O 1.2196 1.3094 1.3820", "O 3.0174 2.6075 5.1668"], "static_permittivity_in_r2SCAN_xx_yy_zz": [5.9, 5.9, 6.0], "supercells": {"small": {"atoms": 72, "nearest_image_Å": 10.3}, "main": {"atoms": 126, "nearest_image_Å": 12.4, "matrix": [[0, 1, -2], [2, -1, 0], [-3, -2, 0]], "k_point": [0.23, 0.353, -0.208]}, "large": {"atoms": 270, "nearest_image_Å": 16}}}, "notes_on_the_results": {"notes_with_values_in_HSE06_unless_they_name_another_method": ["Y_Ge–H_i(-2) has more of the host's atoms off their sites than at 0, so its further carriers may be held by the rearranged host as much as by the defect.", "Y_Ge–H_i(+2) has a state in which atoms of the host have joined or left their sites to take the further holes, which isn't counted. It would lie under the less positive charges for a Fermi level below 1.33 eV. The state that is given lies 0.66 eV above it.", "Y_Ge–H_i(+3) has a state in which atoms of the host have joined or left their sites to take the further holes, which isn't counted. It would lie under the less positive charges for a Fermi level below 0.50 eV.", "Y_Ge–H_i(+4) has a state in which atoms of the host have joined or left their sites to take the further holes, which isn't counted. It would lie under the less positive charges for a Fermi level below 0.43 eV.", "Y_Ge(+2) has another spin within 0.1 eV, so its spin is undecided.", "Y_Ge(+1) has another spin within 0.1 eV, so its spin is undecided.", "In r²SCAN, at some Fermi levels, the atoms of Y_Ge are lower as another defect of charge +3, which isn't counted. There: One Ge lies between the sites, with 5 O at 1.79 to 1.95 Å and 1 Ge at 2.71 Å. One O lies between the sites, with 2 O at 1.43 to 1.48 Å and 1 Y at 2.95 Å. One Y lies 0.73 Å from a 2-fold site of O, with 7 O at 2.00 to 2.95 Å. One O lies between the sites, with 1 Ge at 1.72 Å and 1 Y at 2.00 Å. A 4-fold site of Ge is empty, 1.59 Å from the Ge, 4.27 Å from the O and 1.68 Å from the Y. A 2-fold site of O is empty, 5.96 Å from the Ge, 2.49 Å from the O and 2.76 Å from the Y. A 4-fold site of Ge is empty, 4.66 Å from the Ge, 1.46 Å from the O and 1.64 Å from the Y.", "Y_Ge(+1) has a state in which atoms of the host have joined or left their sites to take the further holes, which isn't counted. It would lie under the less positive charges for a Fermi level below 1.98 eV. The state that is given lies 1.09 eV above it.", "Y_Ge(+2) has a state in which atoms of the host have joined or left their sites to take the further holes, which isn't counted. It would lie under the less positive charges for a Fermi level below 1.50 eV. The state that is given lies 1.35 eV above it.", "The search of Y_Ge(+2) was cut short, or few of its relaxations ended as this defect, so a lower state may be missing.", "Y_Ge(+3) has a state in which atoms of the host have joined or left their sites to take the further holes, which isn't counted. It would lie under the less positive charges for a Fermi level below 1.50 eV.", "H_i(-1) has more of the host's atoms off their sites than at +1, so its further carriers may be held by the rearranged host as much as by the defect.", "In HSE06 the host traps a hole by itself, 0.03 eV from the band's edge, so a further one that a defect holds no more than 0.05 eV deeper isn't counted."]}, "run_times": ["search of many r²SCAN relaxations, four at a time, in the small cell, 12 runs (72 to 73 atoms): 873 to 3,821 s each on 16 vCPUs (AMD EPYC, Intel Xeon).", "r²SCAN relaxation, in the main cell, 74 runs: 32 to 394 s each on 8 vCPUs (AMD EPYC, Intel Xeon).", "HSE06 band edges, in the primitive cell (9 atoms): 16 s on 32 vCPUs (AMD EPYC).", "r²SCAN band edges, in the primitive cell, 2 runs (9 atoms): 5 to 15 s each on 32 vCPUs (AMD EPYC).", "HSE06 relaxation, in the main cell, 41 runs: 5 to 35 s each on one H100.", "r²SCAN relaxation, in the large cell, 5 runs: 4 to 13 s each on one H100.", "PBE0 relaxation, in the main cell, 5 runs: 5 to 12 s each on one H100.", "PBE0 band edges, in the primitive cell (9 atoms): 15 s on 32 vCPUs (AMD EPYC)."]}